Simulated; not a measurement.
{"formula": "Sc3FeAl3Ge2", "space_group": "P-62m", "property": "magnetocrystalline anisotropy and orbital moments", "method": {"name": "r²SCAN with spin–orbit coupling, in the projected form, by second variation, summed by tetrahedra", "program": "dft", "known_error": "On 20 ferromagnetic metals in our tests, given their measured structures and orders, it had the measured easy direction for 16 and the anisotropy constant within a factor of two for 10, but another order can reverse its sign. r²SCAN has no unique form for spins that can tilt. On 60 random magnets with small cells, in the DFT code but with smearing, older PAW data and coarser k-meshes, the spin–orbit part in its multicollinear form, which we trust less, differed from the projected form's by a median of 21%, and had the other sign for 6. In the projected form, second variation came within 10% of self-consistent runs for 56 of the 58 of those that had both."}, "notes": ["The anisotropy is for 0 K, and includes the dipolar energy. We haven't tested the orbital moments against measurements.", "The remaining notes are on the crystal's structure and ground state.", "r²SCAN can give a metal moments that are too large, or that the real one lacks, and can choose the wrong order."], "structure": {"cell": {"a": 6.652, "c": 3.991}, "sites": [["Sc", "3f", 0.408, 0, 0], ["Fe", "1a", 0, 0, 0], ["Al", "3g", 0.7685, 0, 0.5], ["Ge", "2d", "1/3", "2/3", 0.5]], "relaxed_in": "r²SCAN", "starting_structure": "a calculated one from the Open Quantum Materials Database"}, "values": {"anisotropy_constant_MJ_per_m3": 0.071, "anisotropy_energy_meV_per_magnetic_atom": 0.067, "easy_axis": "c", "direction_is_clear_of_the_k_point_error": true, "orbital_moments_μB": {"spins along c": {"Sc": -0.003, "Fe": 0.052}, "spins along a": {"Sc": -0.001, "Fe": 0.039}}}, "ground_state": {"method": "r²SCAN", "program": "dft", "energy_above_hull_meV_per_atom": 0, "magnetic_order": "antiferromagnetic"}, "notes_on_the_results": {"notes": ["In the calculated order, spins are opposed in all of the Fe–Fe pairs at 3.99 Å. The real crystal's pattern can be another.", "Spin–orbit coupling is added to the collinear state by second variation. In r²SCAN the spin moments within atomic spheres are Sc ±0.08, Fe ±1.57 μB.", "The easy axis is c. Spins at right angles to it, along a, cost 0.067 meV per magnetic atom more, so K = 0.071 MJ/m³, to within about 0.012 from the k-points and how they are summed.", "In meV per magnetic atom, the energy along a less that along c is made of +0.055 from spin–orbit coupling in second variation with smearing, +0.015 from removing the smearing and −0.003 from the dipolar fields between the atoms (without a sample's shape). Half the change in each element's spin–orbit energy is Sc −0.011, Fe +0.058, Al −0.002, Ge +0.008. That splits what two elements cause together equally between them, and would add up to the first part if second order were exact.", "Orbital moments are means over a site's atoms, projected on orthogonalised (Löwdin) atomic orbitals, in second variation, and positive where parallel to the atom's spin.", "The dipolar part is summed over the spin density of the run without spin–orbit coupling. It leaves out each atom's field on itself, taking an atom to be all the points that lie nearest to it.", "In its projected form, r²SCAN sees the spin density only along the direction that is being tested, so a tilt of the spins away from that direction has no exchange field.", "The finest k-mesh has 1,440 points. The directions' energies are summed on it by tetrahedra, which have no smearing but converge more slowly with the k-mesh. The density, the spin and orbital moments and the elements' shares have a Gaussian smearing of 0.1 eV. The PAW data and the cutoff, of 561 eV, are the defaults of the DFT code."]}, "run_times": {"this_property": ["r²SCAN single point (18 atoms, 180 k-points, spin-polarised): 33 s on 4 vCPUs (Intel Xeon).", "NumPy and SciPy, dipolar sum over the spin density: 10 s on 4 vCPUs (Intel Xeon).", "r²SCAN single point with force-theorem magnetic anisotropy, continued from the converged state (18 atoms, 180 k-points, 1,440-point k-mesh for the non-self-consistent bands, spin-polarised): 7.8 min on 4 vCPUs (Intel Xeon).", "Together these used 34 vCPU-minutes."]}}